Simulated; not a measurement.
{"formula": "DyOF", "space_group": "R-3m", "property": "Bader charges", "method": {"name": "r²SCAN, with Bader's analysis of the density", "program": "our DFT code", "known_error": "In our tests on ten compounds of lanthanides with 4f in the core, our DFT code's charge on the lanthanide was 0.03 to 0.08 e higher than VASP's, and no other element's differed by more."}, "notes": ["A Bader charge is not an oxidation state: in a salt it's usually smaller, and in an alloy it also counts how the atoms share the space.", "Our own script averages the atoms' charges, and gives any maximum of the density on a bond between two like atoms of a non-metal or metalloid to those atoms.", "The remaining notes are on the crystal's structure and ground state.", "Dy is calculated as trivalent, with its 4f electrons held in the core, so their moment and levels are left out. Its PAW file is pslibrary's, regenerated with an added f projector that was set by agreement with VASP.", "The gap in r²SCAN is usually too narrow, but the 4f levels that are left out, above all Pr's and Tb's, can really lie inside a wide gap, and make the real one narrower still."], "structure": {"cell": {"a": 3.789, "c": 18.845}, "sites": [["Dy", "6c", 0, 0, 0.2417], ["O", "6c", 0, 0, 0.1213], ["F", "6c", 0, 0, 0.3696]], "relaxed_in": "r²SCAN", "starting_structure": "a calculated one from the Materials Project"}, "values": {"mean_charges_e": {"Dy": 2.25, "O": -1.41, "F": -0.84}, "mean_basin_volumes_Å3": {"Dy": 13.0, "O": 13.8, "F": 12.2}}, "ground_state": {"method": "r²SCAN", "program": "our DFT code", "energy_above_hull_meV_per_atom": 0, "magnetic_order_without_4f_moments": "none"}, "run_times": {"this_property": ["Our DFT code, r²SCAN single point with Bader charges (6 atoms, 500 k-points): 7 s on 4 vCPUs (AMD EPYC)."]}}